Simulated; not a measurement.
{"formula": "MnSnVSe3", "space_group": "Cmcm", "property": "Mössbauer parameters", "of": {"nucleus": "119Sn"}, "method": {"name": "r²SCAN", "program": "dft", "known_error": "In our tests its isomer shifts missed 27 measured ones by 0.12 mm/s on average, and its splittings were typically a quarter off, and too large for tin(II)."}, "notes": ["The parameters are for atoms at rest. Velocities are for the γ ray of 23.87 keV. The splitting has the sign of eQVzz, for the excited level's tabulated quadrupole moment Q of −132 mb (Stone, IAEA, INDC(NDS)-0833, 2021).", "The hyperfine field rests on the calculated magnetic order, leaves out its orbital and dipolar parts, and isn't given as a value. At Sb in Pd₂MnSb it was 15% too large (Phys. Rev. C 13, OSTI 7362589).", "The isomer shift is against CaSnO₃ or SnO₂, from the density at the nucleus by a straight line that is fitted to the measured shifts of 27 sites. How well it ranks similar crystals hasn't been tested.", "Spin–orbit coupling is left out, which can move the gradients at and beside Sn. In our tests it moved some heavy elements' by next to nothing, and Bi's in Bi₂Se₃ by over half.", "The gradients are those of the magnetic state, whose order, uneven filling of the orbitals or slight distortion can give a site a gradient or an asymmetry that the structure's symmetry forbids.", "The remaining notes are on the crystal's structure and ground state.", "A non-collinear magnetic order, of which none was calculated, may be lower.", "Without a U, r²SCAN can turn an insulating sulfide or selenide with moments into a metal, as r²SCAN did GaV₄S₈ in our tests, though most such metals had no gap in HSE06 either.", "r²SCAN can give a metal moments that are too large, or that the real one lacks, and can choose the wrong order."], "caution": "The crystal's structure or ground state is in some doubt; see the notes after the results.", "values": {"sites": {"Sn": {"isomer_shift_mm_per_s": 2.46, "quadrupole_splitting_mm_per_s": -0.9, "Vzz_1e21_V_per_m2": 10.5, "asymmetry": 0.47, "Vzz_axis": "along c", "contact_hyperfine_field_T": null}}}, "structure": {"cell": {"a": 3.683, "b": 15.461, "c": 9.744}, "sites": [["Mn", "4c", 0, 0.3561, 0.25], ["Sn", "4c", 0, 0.7156, 0.25], ["V", "4a", 0, 0, 0], ["Se", "4c", 0, -0.0338, 0.25], ["Se", "8f", 0, 0.3803, -0.025]], "relaxed_in": "r²SCAN", "starting_structure": "a calculated one from the Alexandria database"}, "ground_state": {"method": "r²SCAN", "program": "dft", "energy_above_hull_meV_per_atom": 156, "magnetic_order": "antiferromagnetic"}, "notes_on_the_results": {"notes": ["At Sn the calculation gives a contact hyperfine field of size 12.0 T.", "By Löwdin's projections, Sn's valence shell holds 1.63 s and 2.29 p electrons, of which the p orbital along the axis of Vzz holds 0.61 electrons, and the two across it 0.84 each on average. These counts move charge from anions to cations, so they compare only between sites with like neighbours, and to about 0.03 electron. In our tests such counts followed large changes of a gradient, but not always those of about 10%. In a few test crystals an s electron was worth about +3.6 mm/s of shift, and a p electron −0.4.", "The remaining notes are on the crystal's structure and ground state.", "The crystal's relaxation moved far from the starting structure.", "In its magnetic order, a distortion strains the crystal by up to 0.9% and shifts atoms by up to 0.04 Å, which is averaged out in the structure that is given."]}, "run_times": {"this_property": ["r²SCAN single point with electric field gradients, 2 runs (24 atoms, spin-polarised): 2.9 min (168 k-points) and 4.6 min (360 k-points) on 16 vCPUs (Intel Xeon).", "r²SCAN single point (24 atoms, 160 k-points, spin-polarised): 3.1 min on 16 vCPUs (Intel Xeon).", "Together these used 2.8 vCPU-hours."]}}